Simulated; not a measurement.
{"formula": "MgGa2Al2", "space_group": "C2/c", "property": "Bader charges", "method": {"name": "r²SCAN, with Bader's analysis of the density", "program": "our DFT code", "known_error": "In our tests on over 100 crystals, our DFT code's and VASP's mean charges of an element differed by 0.01 e in the median, and by about 0.3 e at most, in perchlorates, where our DFT code's match a calculation with all the electrons."}, "notes": ["Sites are numbered by element in the order of the structure's list, and are given only where an element's atoms differ by 0.05 e or more.", "A Bader charge is not an oxidation state: in a salt it's usually smaller, and in an alloy it also counts how the atoms share the space.", "Our own script averages the atoms' charges, and gives any maximum of the density on a bond between two like atoms of a non-metal or metalloid to those atoms.", "Electrons between the atoms, as in an electride, count as an atom's unless the density has a maximum there."], "caution": "The crystal's structure or ground state is in some doubt; see the notes after the results.", "structure": {"cell": {"a": 7.459, "b": 12.714, "c": 4.93, "beta": 130.6}, "sites": [["Mg", "4e", 0, 0.15, 0.25], ["Ga", "4e", 0, 0.3768, 0.25], ["Ga", "4e", 0, 0.7385, 0.25], ["Al", "8f", 0.2431, 0.058, 0.9918]], "relaxed_in": "r²SCAN", "starting_structure": "a calculated one from the Alexandria database"}, "values": {"mean_charges_e": {"Mg": 1.54, "Ga": -0.9, "Al": 0.13}, "charges_of_unlike_sites_e": {"Ga1": -1.07, "Ga2": -0.73}, "mean_basin_volumes_Å3": {"Mg": 6.6, "Ga": 23.6, "Al": 17.5}}, "ground_state": {"method": "r²SCAN", "program": "our DFT code", "energy_above_hull_meV_per_atom": 123, "magnetic_order": "none"}, "notes_on_the_results": {"notes": ["The remaining notes are on the crystal's structure and ground state.", "Another structure of this formula, one built by analogy with a form of CaGa₂Al₂, in space group I4/mmm, lies 65 meV per atom below the crystal."]}, "run_times": {"this_property": ["Our DFT code, r²SCAN single point with Bader charges (10 atoms, 480 k-points): 12 s on 16 vCPUs (Intel Xeon)."]}}